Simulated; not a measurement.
{"formula": "Ti5Nb2O14", "space_group": "Cmmm", "property": "magnetic ground state among collinear orders", "method": {"name": "r²SCAN+U (U = 1.4 eV on Ti)", "program": "dft", "known_error": "On oxides and halides with a U in our tests, it told rightly whether a magnet has a net moment or is an antiferromagnet in 158 of 184, missed measured ordered moments by 0.3 μB on average, and gave an order to 10 of 11 that really have none. Its competing phases and elements may have used one too. Put on one zero, their energies agreed within 0.13 meV per atom in nine of ten, but about one magnetic run in fifty ended in another state."}, "notes": ["The moments are spins alone, and a site's is that within a sphere whose radius is about 0.4 of its atom's shortest bond.", "A label such as Ti1 counts that element's sites, in the structure's order.", "The polarisation is averaged over about 0.1 eV.", "A U can give moments to a compound with one d electron that really has none, as it does the metal SrVO₃, and VO₂, whose ions really pair."], "caution": "Some of these results are doubtful; see the notes after them.", "structure": {"cell": {"a": 6.574, "b": 6.636, "c": 21.087}, "sites": [["Ti", "2a", 0, 0, 0], ["Ti", "2c", 0.5, 0, 0.5], ["Ti", "4k", 0, 0, 0.1453], ["Ti", "4k", 0, 0, 0.2851], ["Ti", "4k", 0, 0, 0.4301], ["Ti", "4l", 0, 0.5, 0.2152], ["Nb", "4l", 0, 0.5, 0.0749], ["Nb", "4l", 0, 0.5, 0.3577], ["O", "4h", 0.1927, 0, 0.5], ["O", "4i", 0, 0.303, 0], ["O", "8n", 0, 0.2963, 0.1401], ["O", "8n", 0, 0.2982, 0.2883], ["O", "8n", 0, 0.2968, 0.4261], ["O", "8o", 0.1939, 0, 0.3574], ["O", "8o", 0.1942, 0, 0.0707], ["O", "8o", 0.1932, 0, 0.2147]], "relaxed_in": "r²SCAN+U (U = 1.4 eV on Ti)", "starting_structure": "a calculated one from the Materials Project"}, "values": {"magnetic_order": "ferrimagnetic", "kind_of_order_is_decided_in_this_method": true, "net_moment_μB_per_formula_unit": 1.0, "magnetisation_T": 0.051, "site_moments_μB": {"Ti1": 0.14, "Ti2": -0.61, "Ti3": 0.18, "Ti4": 0.07, "Ti6": 0.61, "Nb1": 0.09}, "spin_polarisation_at_fermi_level_percent": 95, "whole_band_gap_of_the_insulating_spin_eV": 0.44, "list_of_orders": [{"order": "the ground state's order (spins opposed in none of the Ti2–Ti2 pairs at 4.67 Å and all of the Ti2–Ti6 pairs at 6.01 Å)", "energy_meV_per_magnetic_atom": -6.8}, {"order": "parallel spins", "energy_meV_per_magnetic_atom": 0}, {"order": "spins opposed in all of the Ti2–Ti2 pairs at 4.67 Å and all of the Ti2–Ti6 pairs at 6.01 Å", "energy_meV_per_magnetic_atom": 1.6}]}, "ground_state": {"method": "r²SCAN+U", "program": "dft", "energy_above_hull_meV_per_atom": 7}, "notes_on_the_results": {"notes": ["By their coarse meshes of k-points, the list's energies can be several meV off.", "Spins are parallel out to 4.67 Å, and opposed in all of the Ti2–Ti6 pairs at 6.01 Å and in none of the Ti2–Ti2 pairs at 6.57 Å. That leaves out the Ti atoms with smaller moments.", "This is the lowest state found from 17 collinear starts. The list's distances and energies, per magnetic atom, are from rougher runs with fewer k-points, on the structure relaxed from parallel spins. With the full k-points, and relaxed only where that promised a gain, this state lies 6.7 meV per magnetic atom below parallel spins. Relaxing this order promised next to no gain, so its structure is the one to which the parallel start relaxed. The list leaves out further states, from +6.1 up. The atoms that count as magnetic here are 3/10 of the Ti.", "The electrons with a U may settle in several states, and this is the lowest that a search found in this cell.", "The ground state's Fermi level lies about 1.0 eV above a gap of about 1.6 eV, with 4 electrons between them for every 42 atoms. It is a half-metal, with its gap in the minority spin. The polarisation's average reaches an edge of that gap, so the polarisation isn't a half-metal's 100% in the other spin, and the crystal may only be near one.", "The crystal comes out as a metal with its U, which suits insulators: a U favours moments, and an order of charges or orbitals that would open a gap can be missed."]}}